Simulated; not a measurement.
{"reaction": "[MoO₄]²⁻ + C₂H₂O₄ ⇌ [MoO₃(C₂O₄)(H₂O)]²⁻", "what": "Exchange of hydroxide, oxide or water for C₂H₂O₄, to give Mo(VI) with 1 × oxalate, at a net charge of −2", "ligand": {"name": "oxalate", "as_a_neutral_molecule": "C₂H₂O₄", "SMILES_without_its_movable_protons,_and_with_its_donors_numbered": "[O-:1]C(=[O:2])C([O-:3])=[O:4]"}, "about": "An equilibrium in water at 25 °C and infinite dilution, of the sort that decides what wet etches, cleans and polishes dissolve and keep in solution. A complex here has one central atom, and is given in its lowest form found, with whatever number of bound waters that has. Ions and ligands are crossed to fill series, so many of these species would really precipitate, polymerise or react further, or form too slowly to be seen, and none of that is considered.", "series": ["Exchange of hydroxide, oxide or water for C₂H₂O₄, to give M(VI) with 1 × oxalate, at a net charge of −2", "Exchange of hydroxide, oxide or water for L, with a charge of 0, to give Mo(VI) with 1 × L, at a net charge of −2", "Exchange of hydroxide, oxide or water for C₂H₂O₄, to give Mo(VI) with n × oxalate, at a net charge of −2", "Exchange of hydroxide, oxide or water for C₂H₂O₄, to give Mo(VI) with 1 × oxalate, at a net charge of q"], "method": {"solvent": "There are two models of the water, both inside a continuum. The fuller one gives each solute 12 explicit outer waters, beyond any that are bound to its centre. The other has no outer waters. The continuum has no hydrogen bonds, and hydrates small or highly charged ions too weakly, so without outer waters a reaction that neutralises charge is often too favourable by many powers of ten.", "structures": "The learned potential OrbMol-v2, with a cheap continuum and corrections from DFT, searched the number of bound waters, the donors, the protons' places, the shape and the conformation. The lowest forms were then relaxed in B3LYP-D4 by PySCF, in C-PCM water with SMD's radii, with def2-SVP on H to F, def2-TZVP on heavier atoms (less the main groups' f functions), and diffuse functions on N, chalcogens and halogens. They were ranked by their free energy in ωB97M-V, the main method, less 8 kJ/mol for each bound water, which is our estimate of its gain from outer waters. The lowest was given outer waters, as were any close second and any likely form with one or two more bound waters, which may last only among outer ones. The lowest of those was then taken, by that method and the potential's vibrations, or by DFT's own where those were in doubt. It's used in every method. The model with no outer waters uses the form from which that cluster was begun, which needn't be its own lowest. Except under its clusters, a species is described below as it is with no outer waters.", "outer_waters": "The learned potential searched about 250 arrangements of the outer waters on that form, and B3LYP-D4 relaxed the whole of the likeliest cluster in which the solute keeps its protons and ligands. Its vibrations are from one-sided differences of DFT's forces, less the potential's estimate of their anharmonic error. A solute X has the chemical potential of X(H₂O)₁₂, less that of (H₂O)₁₂ at a twelfth of the liquid's concentration. One minimum so stands for the liquid's many arrangements. Bound waters may come off as it relaxes, which leaves more than 12 outer ones, and those further ones are subtracted at water's own chemical potential. The solute's conformation isn't searched again among the waters, so it may keep an inner hydrogen bond that they would really open. A free ligand, or an ion with only water's ligands, usually has the mean of two or three independent searches. Any CCSD(T) value with outer waters is ωB97M-V's, plus what CCSD(T) changes in the reaction without them, in which each proton is for this counted as H₃O⁺ less H₂O. There is none if a species has another form among the waters.", "free_energies": "All methods share the terms for nuclear motion: a rigid rotor with B3LYP-D4's unscaled harmonic vibrations, from differences of its forces, with Grimme's free-rotor entropy for modes under about 100 cm⁻¹. Small imaginary wavenumbers, which waters' nearly free turns often give, count as real. The terms include the spin's multiplicity and the symmetry number, which for a complex and its clusters is that of its donors on the nearest ideal polyhedron, halved if it's chiral and its ligand isn't. A linear complex has the whole molecule's, if that is larger. Other forms, conformers and orbital degeneracy aren't counted. Solutes are at 1 mol/L, and water is the pure liquid.", "stand_ins": "So it searched again, with a closed-shell element standing in for the centre, for the forms and outer waters of [MoO₄]²⁻, and for the forms and outer waters of [MoO₃(C₂O₄)]²⁻. DFT relaxed both results with the real element, and the second was taken if it was clearly lower or a new form.", "energies": "Final energies are single points by PySCF, in the def2-TZVPD basis with density fitting, in SMD's continuum of water at 25 °C, with SMD18's radii for Br and I and at least 2 Å for each metal. Elements past Kr have def2's scalar-relativistic core potentials, and there is no other relativity, no spin–orbit coupling and no counterpoise correction. The second continuum is C-PCM, with 1.2 times the van der Waals radii (1.32 Å for H, and at least 2.4 Å for metals) and no surface tensions. The values in a vacuum are on the same structures. There most ions with two or more negative charges don't bind their last electrons, which only the basis holds in. CCSD(T) is a composite estimate of its basis limit in a vacuum, with ωB97M-V's solvation energy added: Hartree–Fock in quadruple zeta, MP2's correlation extrapolated from triple and quadruple zeta (both by PySCF), and Psi4's DLPNO-CCSD(T) less its local MP2 in triple zeta, with its normal cut-offs, but for a tight one on pairs and looser ones on triples. The bases are jun-cc-pV(n+d)Z for H, B to F and Al to Cl, cc-pwCVnZ for the d block, and aug-cc-pwCVnZ less its highest diffuse shell for the heavier p block, with core potentials from Cu on. The d block's outer cores and the heavier p block's d shells are correlated, and other cores are frozen. On 14 small reactions of ours, the local approximation was 0.014 eV (0.6% of their mean size) from canonical CCSD(T) on average, and at most 0.04 eV (3%), and bound every complex a little too weakly. The local approximation can err more for a metal's oxo ions than for other species. On seven such reactions it was within 0.04 eV of canonical CCSD(T) for four, and off by 1.0, 2.2 and 2.3 powers of ten for the rest, the last being for HMnO₄'s pKa with no outer waters, which it puts at −2.0 against the canonical −4.3 (about 50% off).", "water": "With outer waters, a water molecule's chemical potential is the step from (H₂O)₁₂ to (H₂O)₁₃, by the means of about 16 searches of each. Without them, it's that of one molecule in the continuum, at 55.34 mol/L.", "properties": "Charges, spins and Wiberg's bond orders are of ωB97M-V's orbitals in SMD, in intrinsic atomic orbitals that are built on the free atoms' Hartree–Fock orbitals. The frontier levels are that calculation's too, where the lowest empty one is often a diffuse state, and the dipole is about the centre of mass.", "tests": "Of 464 species that were searched again with twice the starts, 13 came out over 14 kJ/mol lower with outer waters, which is 2.5 powers of ten in a constant, and 13 as much higher. The largest fall was 25 kJ/mol. Of 925 searches of outer waters on ions that had several, 1 ended over 25 kJ/mol above their middle one, or the lower of two. Such a stray is left out, but wouldn't be noticed in a complex with a ligand, which nearly always has only one. In 189 reactions with no outer waters, ωB97M-V/def2-QZVPPD was 2.9 kJ/mol from the main method on average (4.2% of their free energies' mean size). In 189 reactions with no outer waters, ωB97M-V by Psi4 was 0.9 kJ/mol from the main method on average (1.3% of their free energies' mean size).", "runs": "The runs below include those on rival forms, whose warnings needn't apply to the forms that are used."}, "results": [{"model": "with 12 outer waters", "equation": "[MoO₄]²⁻ + C₂H₂O₄ ⇌ [MoO₃(C₂O₄)(H₂O)]²⁻", "known_error": "We found too few measured constants of this sort to check it. As a rough guide, this is the check of our binding constants. Against 553 binding constants that were measured, or follow from measured constants, ωB97M-V's values with 12 outer waters were 2.5 powers of ten off on average (50% of their mean size), with a mean error of +1.8.", "scatter": "Independent searches of one solute's outer waters scatter by about 6 kJ/mol, which here is a standard deviation of about 1.3 in the value.", "log₁₀ K of exchange": {"ωB97M-V": 9.1, "PBE0-D3(BJ)": 5.6, "r²SCAN-D4": 7.2}, "agreement": "The 3 methods agree in sign, and span 3.5, or 38% of ωB97M-V's value. They share the structures and the model of the water, whose errors aren't in that spread."}, {"model": "with no outer waters", "equation": "[MoO₄]²⁻ + C₂H₂O₄ ⇌ [MoO₃(C₂O₄)]²⁻ + H₂O", "known_error": "We found too few measured constants of this sort to check it. As a rough guide, this is the check of our binding constants. Against 553 binding constants that were measured, or follow from measured constants, ωB97M-V's values with no outer waters were 9.3 powers of ten off on average (185% of their mean size), with a mean error of +9.3.", "log₁₀ K of exchange": {"ωB97M-V": 13.4, "PBE0-D3(BJ)": 13.0, "r²SCAN-D4": 13.4, "LC-ωPBE-D3(BJ)": 13.8}, "in_another_continuum": {"ωB97M-V in C-PCM": 16.7}}], "free_energy's_parts_kJ_per_mol": {"ωB97M-V energy in a vacuum": -255.7, "ωB97M-V SMD solvation": 170.1, "B3LYP-D4 nuclear motion, with spin and symmetry": 9.0, "total with no outer waters": -76.7, "ωB97M-V change to the model with outer waters": 24.8, "total with 12 outer waters": -51.8}, "species": [{"species": "[MoO₄]²⁻", "spin": "singlet", "coordination_number": 4, "shape": "tetrahedral", "bonds_to_the_centre": [{"donor": "O", "B3LYP-D4_lengths_Å": [1.773, 1.773, 1.773, 1.774], "ωB97M-V_bond_orders": [1.31, 1.31, 1.31, 1.31]}], "ωB97M-V_charges_e": {"Mo": 1.81, "O, on average": -0.95}, "ωB97M-V_levels_eV": {"highest filled": -9.638, "lowest empty": 1.028}, "ωB97M-V_dipole_D": 0.01, "ωB97M-V_SMD_solvation_energy_kJ_per_mol": -935.3, "CCSD_T1_diagnostic": 0.0265, "B3LYP-D4_zero_point_energy_kJ_per_mol": 28.4, "B3LYP-D4_symmetric_stretch_of_the_bonds_to_the_centre_cm⁻¹": 895, "symmetry_number": 12, "searched": {"relaxations by the learned potential": 528, "constitutions ranked by DFT": 19, "forms that DFT began to relax": 13}, "its_clusters_with_outer_waters": [{"hydrogen_bonds_given_to_the_outer_waters": 0, "hydrogen_bonds_taken_from_them": 9, "ωB97M-V_charge_on_them_e": -0.6, "B3LYP-D4_bonds_to_the_centre_Å": {"O": [1.754, 1.773, 1.779, 1.782]}, "ωB97M-V_chemical_potential_less_that_with_no_outer_waters_kJ_per_mol": -24.2}, {"hydrogen_bonds_given_to_the_outer_waters": 0, "hydrogen_bonds_taken_from_them": 8, "ωB97M-V_charge_on_them_e": -0.53, "B3LYP-D4_bonds_to_the_centre_Å": {"O": [1.768, 1.772, 1.774, 1.775]}, "ωB97M-V_chemical_potential_less_that_with_no_outer_waters_kJ_per_mol": -25.8}, {"hydrogen_bonds_given_to_the_outer_waters": 0, "hydrogen_bonds_taken_from_them": 9, "ωB97M-V_charge_on_them_e": -0.59, "B3LYP-D4_bonds_to_the_centre_Å": {"O": [1.753, 1.766, 1.784, 1.785]}, "ωB97M-V_chemical_potential_less_that_with_no_outer_waters_kJ_per_mol": -27.0}]}, {"species": "C₂H₂O₄", "spin": "singlet", "the_ligands'_movable_protons_are_on": {"carboxyl O": 2}, "most_positive_proton": {"on": "O", "ωB97M-V_charge_e": 0.444, "B3LYP-D4_bond_length_Å": 0.978}, "ωB97M-V_most_negative_donor's_charge_e": -0.55, "ωB97M-V_levels_eV": {"highest filled": -10.83, "lowest empty": 0.26}, "ωB97M-V_dipole_D": 4.28, "ωB97M-V_SMD_solvation_energy_kJ_per_mol": -45.9, "CCSD_T1_diagnostic": 0.0162, "B3LYP-D4_zero_point_energy_kJ_per_mol": 126.8, "symmetry_number": 1, "searched": {"relaxations by the learned potential": 176, "constitutions ranked by DFT": 1, "forms that DFT began to relax": 4}, "its_clusters_with_outer_waters": [{"hydrogen_bonds_given_to_the_outer_waters": 2, "hydrogen_bonds_taken_from_them": 3, "ωB97M-V_charge_on_them_e": 0.19, "ωB97M-V_chemical_potential_less_that_with_no_outer_waters_kJ_per_mol": -1.9}, {"hydrogen_bonds_given_to_the_outer_waters": 2, "hydrogen_bonds_taken_from_them": 2, "ωB97M-V_charge_on_them_e": 0.16, "ωB97M-V_chemical_potential_less_that_with_no_outer_waters_kJ_per_mol": -6.9}, {"hydrogen_bonds_given_to_the_outer_waters": 2, "hydrogen_bonds_taken_from_them": 4, "ωB97M-V_charge_on_them_e": 0.23, "ωB97M-V_chemical_potential_less_that_with_no_outer_waters_kJ_per_mol": -8.8}]}, {"species": "[MoO₃(C₂O₄)]²⁻", "spin": "singlet", "coordination_number": 5, "shape": "distorted trigonal bipyramidal", "opposite_each_other": ["O and carboxyl O of C₂O₄"], "bonds_to_the_centre": [{"donor": "carboxyl O of C₂O₄", "B3LYP-D4_lengths_Å": [2.102, 2.246], "ωB97M-V_bond_orders": [0.39, 0.27]}, {"donor": "O", "B3LYP-D4_lengths_Å": [1.735, 1.735, 1.742], "ωB97M-V_bond_orders": [1.52, 1.52, 1.51]}], "ωB97M-V_charges_e": {"Mo": 1.83, "C₂O₄": -1.49, "O, on average": -0.78}, "ωB97M-V_levels_eV": {"highest filled": -9.903, "lowest empty": 0.709}, "ωB97M-V_dipole_D": 2.77, "ωB97M-V_SMD_solvation_energy_kJ_per_mol": -780.4, "CCSD_T1_diagnostic": 0.0243, "B3LYP-D4_zero_point_energy_kJ_per_mol": 92.0, "symmetry_number": 1, "searched": {"relaxations by the learned potential": 1320, "constitutions ranked by DFT": 123, "forms that DFT began to relax": 24}, "other_forms": [{"form": "[MoO₃(C₂O₄)(H₂O)]²⁻", "spin": "singlet", "shape": "octahedral", "donors": {"carboxyl O of C₂O₄": 2, "O": 3, "H₂O": 1}, "free_energy_above_it_with_no_outer_waters_kJ_per_mol": {"ωB97M-V": 7.6, "PBE0-D3(BJ)": 13.7, "r²SCAN-D4": 6.2, "LC-ωPBE-D3(BJ)": 11.2}}, {"form": "[MoO₂(C₂O₄)(OH)₂]²⁻", "spin": "singlet", "shape": "octahedral", "donors": {"carboxyl O of C₂O₄": 2, "OH": 2, "O": 2}, "free_energy_above_it_with_no_outer_waters_kJ_per_mol": {"ωB97M-V": 13.5, "PBE0-D3(BJ)": 21.6, "r²SCAN-D4": 12.8, "LC-ωPBE-D3(BJ)": 15.5}}], "B3LYP-D4_harmonic_wavenumbers_cm⁻¹": "46 78 120 146 222 232 257 325 339 346 360 485 535 594 778 840 852 854 909 944 1297 1418 1687 1717", "B3LYP-D4_atoms_Å": "Mo 0.000 0.000 0.000; O 1.740 -1.002 0.623; C 2.801 -1.119 -0.115; O 3.826 -1.698 0.221; C 2.653 -0.439 -1.505; O 1.508 0.102 -1.661; O 3.581 -0.460 -2.316; O -0.651 -0.397 1.565; O -1.102 -0.716 -1.132; O -0.104 1.729 -0.093", "its_clusters_with_outer_waters": [{"its_form_in_this_cluster": {"form": "[MoO₃(C₂O₄)(H₂O)]²⁻", "spin": "singlet", "shape": "octahedral", "donors": {"carboxyl O of C₂O₄": 2, "O": 3, "H₂O": 1}}, "hydrogen_bonds_given_to_the_outer_waters": 2, "hydrogen_bonds_taken_from_them": 8, "ωB97M-V_charge_on_them_e": -0.33, "B3LYP-D4_bonds_to_the_centre_Å": {"carboxyl O of C₂O₄": [2.186, 2.193], "O": [1.736, 1.741, 1.764], "H₂O": [2.382]}, "ωB97M-V_chemical_potential_less_that_with_no_outer_waters_kJ_per_mol": -15.7}], "the_first_cluster's_B3LYP-D4_atoms_Å": "Mo 0.000 0.000 0.000; O 1.278 -1.094 1.407; C 2.546 -1.081 1.266; O 3.365 -1.640 2.005; C 3.026 -0.256 0.040; O 2.069 0.185 -0.680; O 4.229 -0.056 -0.158; O -1.389 -0.817 0.720; O -0.510 0.467 -1.592; O 0.147 1.491 0.885; O -0.890 -3.625 0.843; H -0.560 -3.778 1.760; H -1.282 -2.731 0.898; O -0.305 -3.697 3.553; H -0.818 -2.856 3.599; H 0.607 -3.422 3.796; O -1.465 -1.719 -3.007; H -1.161 -0.820 -2.753; H -2.213 -1.873 -2.381; O -1.542 -1.183 3.497; H -1.473 -0.997 2.535; H -0.755 -0.759 3.906; O 0.466 -2.112 -1.000; H 0.156 -2.807 -0.371; H -0.127 -2.194 -1.780; O 1.870 1.743 3.111; H 1.284 1.680 2.330; H 1.536 1.041 3.711; O 4.262 2.534 -1.238; H 4.347 1.606 -0.923; H 5.018 2.998 -0.847; O 0.804 -0.282 4.736; H 0.727 -0.086 5.681; H 1.336 -1.114 4.677; O 2.178 -2.601 4.243; H 2.834 -2.971 4.852; H 2.677 -2.317 3.433; O -3.338 -1.815 -0.974; H -3.557 -2.694 -0.628; H -2.692 -1.446 -0.326; O -2.196 -1.939 -5.654; H -1.543 -2.533 -6.053; H -1.922 -1.866 -4.708; O 1.850 3.557 -0.142; H 2.665 3.147 -0.504; H 1.303 2.812 0.180"}], "run_times": ["a search by a learned potential (OrbMol-v2, with a cheap continuum), with single points by B3LYP-D4 in C-PCM water in PySCF, 3 runs (3 to 14 atoms): 18 to 63 s each on 8 vCPUs (AMD EPYC).", "relaxation of the likeliest forms by B3LYP-D4 in C-PCM water, in PySCF, 4 runs (3 to 8 atoms): 17 to 76 s each on 4 vCPUs (AMD EPYC).", "a search by a learned potential (OrbMol-v2, with a cheap continuum), with single points and forces by B3LYP-D4 in C-PCM water in PySCF (14 atoms): 142 s on 8 vCPUs (AMD EPYC).", "relaxation of the likeliest forms by B3LYP-D4 in C-PCM water, in PySCF, 6 runs (11 to 13 atoms): 102 to 384 s each on 8 vCPUs (AMD EPYC).", "a search by a learned potential (OrbMol-v2, with a cheap continuum and a closed-shell stand-in for the centre), with single points by B3LYP-D4 in C-PCM water in PySCF (11 atoms): 65 s on 8 vCPUs (AMD EPYC).", "a search by a learned potential (OrbMol-v2, with a cheap continuum and a closed-shell stand-in for the centre), with single points and forces by B3LYP-D4 in C-PCM water in PySCF (14 atoms): 167 s on 8 vCPUs (AMD EPYC).", "vibrations by B3LYP-D4 in C-PCM water, in PySCF, 3 runs (3 to 8 atoms): 5 to 92 s each on 4 vCPUs (AMD EPYC).", "def2-TZVPD single points in PySCF, in four functionals in SMD water, and in ωB97M-V also in C-PCM and a vacuum, 10 runs (3 to 13 atoms): 11 to 526 s each on 4 vCPUs (AMD EPYC).", "a search for forms with more bound waters by a learned potential (OrbMol-v2, with a cheap continuum), with single points by B3LYP-D4 in C-PCM water in PySCF, 2 runs (11 to 16 atoms): 34 to 58 s each on 8 vCPUs (AMD EPYC).", "a search of outer waters by a learned potential (OrbMol-v2, with a cheap continuum), 8 runs (41 to 49 atoms): 584 to 1,030 s each on 32 vCPUs (AMD EPYC).", "relaxation with outer waters by B3LYP-D4 in C-PCM water, in PySCF, 13 runs (41 to 49 atoms): 292 to 1,616 s each on 16 vCPUs (AMD EPYC, Intel Xeon).", "a search of outer waters by a learned potential (OrbMol-v2, with a cheap continuum), with a closed-shell stand-in for the centre, 5 runs (41 to 49 atoms): 423 to 663 s each on 32 vCPUs (Intel Xeon).", "vibrations with outer waters by B3LYP-D4 in C-PCM water, in PySCF, 8 runs (41 to 46 atoms): 1,257 to 1,638 s each on 32 vCPUs (AMD EPYC).", "def2-TZVPD single points in PySCF, in three functionals in SMD water, 7 runs (41 to 46 atoms): 561 to 1,066 s each on 16 vCPUs (AMD EPYC, Intel Xeon).", "a search by a learned potential (OrbMol-v2, with a cheap continuum), with single points by B3LYP-D4 in C-PCM water in PySCF (19 atoms): 249 s on 16 vCPUs (AMD EPYC).", "a search by a learned potential (OrbMol-v2, with a cheap continuum), with single points and forces by B3LYP-D4 in C-PCM water in PySCF, 2 runs (19 atoms): 305 to 441 s each on 16 vCPUs (AMD EPYC, Intel Xeon).", "a search by a learned potential (OrbMol-v2, with a cheap continuum and a closed-shell stand-in for the centre), with single points by B3LYP-D4 in C-PCM water in PySCF (19 atoms): 155 s on 16 vCPUs (Intel Xeon).", "a search by a learned potential (OrbMol-v2, with a cheap continuum and a closed-shell stand-in for the centre), with single points and forces by B3LYP-D4 in C-PCM water in PySCF, 2 runs (19 atoms): 354 to 513 s each on 16 vCPUs (AMD EPYC, Intel Xeon).", "vibrations by B3LYP-D4 in C-PCM water, in PySCF, 3 runs (10 to 13 atoms): 89 to 208 s each on 16 vCPUs (AMD EPYC, Intel Xeon).", "def2-TZVPD single points in PySCF, in three functionals in SMD water (49 atoms): 648 s on 32 vCPUs (AMD EPYC)."]}